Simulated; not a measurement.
{"material": "amorphous SiO₂/largely crystalline HfO₂ with an oxide layer of 50% Gd and 50% Ti", "family": "dipole layers between amorphous silica and largely crystalline hafnia", "design": {"dopant": "Gd", "codopant": "Ti", "share": 50}, "added_cations_1e14_per_cm2": {"Gd": 3.63, "Ti": 3.63}, "method": "Learned potentials made this structure. NEP89 quenched the two films, and PET-MAD relaxed them, and then, with every mass set to 25 u, melted the middle of the stack at 5000 K, held it at 3200 K for 4.5 ps, cooled it to 1400 K in 9 ps and then to 100 K, and relaxed it. r²SCAN in VASP at 420 eV (PAW, Γ point, dipole correction) then relaxed it for up to 12 steps, towards 0.12 eV/Å. Atoms tagged 0 stayed where the potentials put them, and those tagged 2 moved as one body. A threshold shift is the vacuum step of a blank, which is the same stack with a layer of HfO₂, less this stack's. The learned potential is poor for open 4f shells, so it melted Y in place of Gd, and only the DFT relaxation tells the two apart. There Gd is trivalent, with its 4f electrons held in the core, so their levels are left out of the gap. Our DFT code has no PAW file of Eu, Gd or Yb with 4f in the core, so VASP calculated these cells. The undoped ones are our DFT code's.", "check_against_measurements": "This method missed its check: for six elements, differences between mean shifts were 0.32 V off, where 0.25 was allowed and predicting no change gives 0.44. That supports a large change's direction, and not its size. The other quantities are unchecked. Measured with Gd alone, in other stacks: about −0.35 V from a cap of unknown dose, though +0.11 V without the gate's silicon overlayer (Caraveo-Frescas et al., Applied Physics Letters, 2012). Measured with Ti alone, in other stacks: about +0.25 V for 1 nm of its oxide (Maeng et al., Applied Physics Letters 96, 082905, 2010).", "limits": "There is no silicon channel, gate metal or fixed charge, and the layer was put at the interface by hand. The potentials have no explicit long-range electrostatics. PET-MAD's energies favour large dipoles more than r²SCAN's do, so it probably exaggerates differences between layers. The slab's free faces can set its gap. The melt's height is fixed by an assumed volume for each oxide, which the added thickness mostly repeats.", "note": "This is one small glass. Its step scatters from glass to glass by 0.6 to 1.2 V, depending on the layer, so only the mean of many is a prediction. A state's shares are of its weight inside VASP's PAW spheres, and another division would give other shares.", "zero_of_the_shifts": "The blank only adds HfO₂ to HfO₂, which should shift nothing, yet its vacuum step lies 0.26 ± 0.05 V from that of the stack with no layer, for an unknown cause. So the zero of these shifts is unsure by about that much, and those from the blank were mostly more negative than the measured ones.", "threshold_shift_of_all_cells_V": {"mean": -0.309, "standard_error": 0.072, "cells": 126, "mean_from_the_stack_with_no_layer": -0.04}, "r2SCAN": {"vacuum_step_hafnia_less_silica_eV": -2.509, "slab_gap_eV": 2.644, "highest_filled_state_shares": {"O": 0.94, "Si": 0.01, "Hf": 0.01, "Gd": 0.03, "Ti": 0.0}, "lowest_empty_state_shares": {"O": 0.08, "Si": 0.0, "Hf": 0.03, "Gd": 0.01, "Ti": 0.88}, "threshold_shift_V": 0.989, "largest_force_left_eV_per_angstrom": 0.049, "dopants": {"Gd": {"effective_coordination_number": 5.01, "oxygen_bond_angstrom": 2.274, "share_of_its_oxygens_on_Si": 0.24, "share_of_its_oxygens_on_Hf": 0.59}, "Ti": {"effective_coordination_number": 4.38, "oxygen_bond_angstrom": 1.884, "share_of_its_oxygens_on_Si": 0.22, "share_of_its_oxygens_on_Hf": 0.61}}, "Si_O_Si_bridges": 42, "oxygens_on_one_Si": 12, "O_O_bonds": 0}, "structure_from_the_learned_potentials": {"cell_angstrom": [10.5, 10.5, 29.0], "elements": "O Si O Si O O O Si O O Si Si O O Si Si O Si O Si O O O O O O Si O O Si Si O Si O O O O O O O O O Si O Si Si Si Si O O O O O O O O Si Si O O O O Si Si O O Si O O O O Si O O Hf O Hf O O O O O O O Hf Hf O Hf O O O O O O O O O O O Hf O Hf O O O Hf Hf O Hf O Hf O O O O Hf O O O O O Hf Hf Hf O Hf O Hf O O O O O Hf Hf O Hf Hf Hf O Hf O Hf O Gd O Gd O O O O O O Ti Ti O Ti Ti O O Gd O O O O Gd", "tags": "1001101011100111000101100011100111001000000110010111100010001011001111101211211111111112221221112222222121112221222121212221111122212112222111221111111111111111111111", "positions_angstrom": [[8.524, 8.455, 12.696], [8.084, 5.656, 6.479], [2.458, 1.23, 7.675], [1.896, 0.626, 12.098], [3.921, 6.092, 9.835], [4.621, 7.228, 5.384], [5.444, 3.006, 11.878], [8.967, 0.831, 7.063], [3.648, 6.954, 12.428], [5.888, 7.645, 9.932], [1.871, 3.317, 11.275], [7.81, 8.662, 6.681], [7.625, 8.585, 8.314], [8.228, 6.675, 10.435], [2.966, 6.25, 11.18], [6.519, 9.056, 9.406], [8.011, 5.58, 8.108], [2.859, 3.557, 5.646], [8.404, 7.239, 6.152], [6.4, 3.343, 10.665], [5.014, 1.647, 7.122], [7.929, 3.024, 11.35], [8.014, 0.542, 12.761], [6.356, 9.006, 6.049], [0.539, 3.223, 7.844], [4.599, 8.04, 7.847], [8.343, 9.818, 11.799], [0.583, 0.658, 13.058], [1.547, 4.616, 16.874], [5.016, 5.669, 5.798], [3.93, 6.607, 8.274], [7.076, 9.738, 10.748], [1.235, 7.391, 9.1], [2.307, 3.034, 9.743], [9.648, 1.973, 6.115], [4.716, 5.544, 7.376], [1.403, 0.36, 10.555], [10.43, 6.488, 8.831], [6.643, 5.344, 5.714], [5.637, 10.237, 8.637], [2.336, 6.854, 8.031], [2.965, 3.714, 7.258], [6.07, 1.26, 8.269], [9.462, 4.455, 9.939], [6.602, 6.368, 10.623], [10.417, 3.417, 6.325], [4.815, 8.59, 6.318], [10.235, 9.9, 16.553], [9.85, 0.458, 8.358], [9.6, 9.847, 10.753], [4.978, 1.221, 14.518], [2.555, 2.123, 12.128], [1.707, 7.133, 10.625], [3.967, 4.629, 5.051], [7.546, 1.38, 7.622], [0.984, 8.976, 8.923], [0.574, 1.386, 14.508], [3.644, 0.997, 6.533], [3.87, 9.921, 6.103], [9.304, 4.615, 6.094], [2.394, 4.786, 11.643], [1.226, 3.705, 5.342], [9.051, 5.851, 9.301], [9.345, 3.874, 11.424], [8.76, 9.914, 6.276], [3.258, 1.998, 5.286], [0.177, 10.213, 9.616], [6.415, 6.349, 12.205], [6.071, 2.324, 9.458], [6.354, 4.858, 10.077], [3.001, 10.219, 12.96], [2.073, 2.758, 8.21], [1.404, 10.409, 20.136], [3.219, 9.038, 22.127], [5.014, 3.602, 18.586], [6.268, 9.995, 18.609], [1.467, 7.924, 22.413], [8.425, 5.138, 20.101], [4.967, 2.048, 20.164], [2.979, 7.568, 18.178], [6.608, 6.941, 14.649], [8.312, 7.662, 20.259], [3.427, 4.981, 18.378], [8.514, 3.875, 16.456], [3.076, 1.12, 19.817], [3.242, 6.344, 19.871], [9.775, 5.495, 18.016], [10.218, 0.011, 23.515], [8.466, 4.108, 23.941], [4.965, 4.108, 23.949], [1.549, 7.651, 20.302], [8.469, 1.302, 23.89], [1.47, 9.362, 23.939], [5.022, 4.945, 20.166], [4.764, 4.052, 16.411], [1.502, 2.43, 20.294], [10.217, 9.038, 22.126], [8.466, 9.36, 23.941], [4.967, 6.551, 23.892], [3.219, 5.258, 23.517], [10.214, 1.261, 21.931], [3.219, 0.007, 23.518], [1.464, 6.552, 23.884], [8.53, 2.412, 20.226], [1.463, 1.304, 23.888], [10.293, 1.22, 19.75], [10.11, 6.374, 19.806], [0.206, 0.108, 17.978], [6.718, 0.009, 23.518], [3.22, 3.788, 22.127], [8.466, 2.672, 22.415], [8.608, 10.453, 19.71], [6.713, 3.789, 22.128], [3.219, 1.261, 21.935], [4.968, 9.359, 23.945], [8.547, 3.84, 18.496], [6.712, 6.512, 21.936], [3.117, 2.532, 18.364], [6.715, 9.04, 22.125], [3.445, 10.042, 18.564], [10.217, 6.51, 21.931], [8.466, 7.924, 22.415], [6.716, 5.257, 23.52], [1.526, 8.998, 18.668], [6.788, 2.444, 18.325], [8.117, 8.856, 18.544], [7.351, 3.944, 14.263], [4.76, 8.589, 17.69], [1.47, 4.11, 23.941], [3.219, 6.511, 21.934], [4.971, 1.302, 23.894], [6.629, 7.533, 18.14], [8.469, 6.549, 23.885], [8.047, 6.68, 13.272], [6.627, 6.252, 19.834], [10.218, 3.786, 22.126], [4.967, 7.921, 22.416], [1.469, 2.672, 22.414], [10.218, 5.258, 23.514], [4.905, 7.582, 20.177], [6.868, 1.09, 19.755], [4.23, 9.276, 15.787], [4.966, 2.671, 22.418], [6.716, 1.263, 21.934], [0.421, 6.539, 16.346], [0.269, 3.111, 11.554], [6.623, 5.297, 16.059], [10.418, 2.87, 14.465], [2.086, 1.298, 15.146], [6.671, 4.917, 18.236], [10.198, 7.972, 18.564], [0.942, 8.788, 16.45], [2.557, 6.33, 15.226], [1.584, 3.772, 18.508], [9.101, 4.111, 14.728], [10.081, 0.504, 15.425], [3.565, 0.287, 14.677], [3.412, 5.332, 16.504], [9.202, 4.935, 12.661], [8.782, 9.208, 16.713], [4.383, 7.438, 14.33], [9.304, 6.0, 14.981], [10.397, 2.827, 18.421], [1.361, 5.139, 19.769], [4.764, 6.686, 16.533], [6.615, 2.046, 13.326]]}, "structure_after_r2SCAN": {"cell_angstrom": [10.5, 10.5, 29.0], "elements": "O Si O Si O O O Si O O Si Si O O Si Si O Si O Si O O O O O O Si O O Si Si O Si O O O O O O O O O Si O Si Si Si Si O O O O O O O O Si Si O O O O Si Si O O Si O O O O Si O O Hf O Hf O O O O O O O Hf Hf O Hf O O O O O O O O O O O Hf O Hf O O O Hf Hf O Hf O Hf O O O O Hf O O O O O Hf Hf Hf O Hf O Hf O O O O O Hf Hf O Hf Hf Hf O Hf O Hf O Gd O Gd O O O O O O Ti Ti O Ti Ti O O Gd O O O O Gd", "tags": "1001101011100111000101100011100111001000000110010111100010001011001111101211211111111112221221112222222121112221222121212221111122212112222111221111111111111111111111", "positions_angstrom": [[8.488, 8.415, 12.705], [8.084, 5.656, 6.479], [2.458, 1.23, 7.675], [1.839, 0.598, 12.123], [3.906, 6.054, 9.826], [4.621, 7.228, 5.384], [5.406, 3.01, 11.876], [8.967, 0.831, 7.063], [3.62, 6.926, 12.391], [5.866, 7.621, 9.906], [1.835, 3.286, 11.284], [7.81, 8.662, 6.681], [7.625, 8.585, 8.314], [8.209, 6.671, 10.435], [2.937, 6.21, 11.153], [6.498, 9.041, 9.393], [8.011, 5.58, 8.108], [2.859, 3.557, 5.646], [8.404, 7.239, 6.152], [6.381, 3.325, 10.663], [5.014, 1.647, 7.122], [7.904, 2.998, 11.338], [7.981, 0.5, 12.763], [6.356, 9.006, 6.049], [0.539, 3.223, 7.844], [4.599, 8.04, 7.847], [8.317, 9.778, 11.793], [0.502, 0.623, 13.055], [1.381, 4.529, 16.823], [5.016, 5.669, 5.798], [3.93, 6.607, 8.274], [7.04, 9.689, 10.762], [1.231, 7.392, 9.088], [2.276, 2.996, 9.757], [9.648, 1.973, 6.115], [4.716, 5.544, 7.376], [1.362, 0.34, 10.579], [10.43, 6.488, 8.831], [6.643, 5.344, 5.714], [5.637, 10.237, 8.637], [2.336, 6.854, 8.031], [2.965, 3.714, 7.258], [6.07, 1.26, 8.269], [9.461, 4.47, 9.968], [6.582, 6.346, 10.59], [10.417, 3.417, 6.325], [4.815, 8.59, 6.318], [10.045, 9.839, 16.544], [9.85, 0.458, 8.358], [9.568, 9.808, 10.742], [4.858, 1.198, 14.606], [2.503, 2.091, 12.16], [1.686, 7.11, 10.617], [3.967, 4.629, 5.051], [7.546, 1.38, 7.622], [0.984, 8.976, 8.923], [0.43, 1.328, 14.508], [3.644, 0.997, 6.533], [3.87, 9.921, 6.103], [9.304, 4.615, 6.094], [2.358, 4.758, 11.639], [1.226, 3.705, 5.342], [9.049, 5.855, 9.303], [9.309, 3.856, 11.434], [8.76, 9.914, 6.276], [3.258, 1.998, 5.286], [0.152, 10.198, 9.612], [6.37, 6.319, 12.173], [6.054, 2.292, 9.478], [6.348, 4.832, 10.064], [2.916, 10.185, 13.033], [2.073, 2.758, 8.21], [1.19, 10.299, 20.112], [3.004, 8.877, 22.082], [4.817, 3.502, 18.538], [6.066, 9.858, 18.616], [1.252, 7.762, 22.367], [8.232, 5.018, 20.069], [4.755, 1.93, 20.126], [2.748, 7.449, 18.148], [6.474, 6.951, 14.615], [8.117, 7.54, 20.236], [3.24, 4.878, 18.351], [8.337, 3.771, 16.446], [2.859, 1.014, 19.785], [3.027, 6.224, 19.827], [9.606, 5.355, 18.009], [10.003, -0.15, 23.47], [8.252, 3.947, 23.896], [4.75, 3.946, 23.904], [1.337, 7.53, 20.271], [8.254, 1.141, 23.845], [1.255, 9.201, 23.894], [4.823, 4.828, 20.126], [4.604, 4.002, 16.402], [1.29, 2.303, 20.273], [10.002, 8.877, 22.081], [8.251, 9.199, 23.896], [4.752, 6.39, 23.846], [3.004, 5.097, 23.472], [10.0, 1.1, 21.886], [3.004, -0.154, 23.473], [1.249, 6.391, 23.839], [8.311, 2.285, 20.197], [1.248, 1.142, 23.843], [10.083, 1.101, 19.724], [9.904, 6.251, 19.773], [0.012, 0.024, 17.976], [6.503, -0.152, 23.472], [3.005, 3.627, 22.081], [8.251, 2.511, 22.37], [8.398, 10.351, 19.654], [6.498, 3.628, 22.083], [3.004, 1.1, 21.89], [4.753, 9.198, 23.9], [8.346, 3.714, 18.466], [6.497, 6.351, 21.89], [2.902, 2.43, 18.339], [6.5, 8.879, 22.08], [3.239, 9.911, 18.594], [10.002, 6.349, 21.886], [8.251, 7.762, 22.37], [6.501, 5.096, 23.474], [1.323, 8.895, 18.657], [6.578, 2.317, 18.289], [7.93, 8.74, 18.527], [7.195, 3.923, 14.234], [4.568, 8.488, 17.724], [1.255, 3.949, 23.896], [3.004, 6.35, 21.889], [4.756, 1.141, 23.848], [6.478, 7.398, 18.12], [8.254, 6.388, 23.84], [7.946, 6.66, 13.265], [6.436, 6.118, 19.8], [10.004, 3.625, 22.081], [4.752, 7.76, 22.371], [1.254, 2.511, 22.369], [10.003, 5.097, 23.469], [4.693, 7.463, 20.119], [6.655, 0.974, 19.713], [4.074, 9.258, 15.873], [4.752, 2.51, 22.373], [6.501, 1.102, 21.888], [0.256, 6.485, 16.336], [0.234, 3.098, 11.589], [6.489, 5.291, 16.05], [10.268, 2.809, 14.465], [1.92, 1.257, 15.195], [6.484, 4.784, 18.238], [9.995, 7.849, 18.534], [0.763, 8.736, 16.46], [2.403, 6.294, 15.2], [1.369, 3.672, 18.454], [8.942, 4.052, 14.711], [9.923, 0.428, 15.398], [3.429, 0.261, 14.764], [3.243, 5.286, 16.476], [9.113, 4.904, 12.685], [8.587, 9.157, 16.712], [4.254, 7.466, 14.307], [9.078, 5.953, 15.022], [10.19, 2.707, 18.408], [1.165, 5.036, 19.737], [4.597, 6.653, 16.542], [6.506, 1.964, 13.338]]}, "run_times": ["melt and quench of 2 cells with the learned potential PET-MAD, 64 runs (166 atoms): 3,699 to 5,642 s each on 4 vCPUs (AMD EPYC).", "r²SCAN relaxation in VASP, 128 runs (166 atoms): 1,316 to 18,866 s each on 16 vCPUs (AMD EPYC, Intel Xeon).", "HSE06 single point in VASP, 4 runs (166 atoms): 1,279 to 2,992 s each on 16 vCPUs (AMD EPYC, Intel Xeon)."]}